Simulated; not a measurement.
{"formula": "LaInF6", "space_group": "Fm-3m", "property": "spin–orbit splittings at the band edges", "method": {"name": "r²SCAN with spin–orbit coupling", "program": "dft", "known_error": "In our tests on 11 semiconductors with no atom heavier than tellurium, r²SCAN's split-off energies were typically 5% under the measured ones (in Carrier and Wei, arXiv:cond-mat/0403409), while its gaps are usually too narrow, and its spin splittings have had only one test against measurement (Sakano et al., arXiv:1205.3005)."}, "notes": ["The bands, and so the gap, were made self-consistent with spin–orbit coupling, with no atom moved.", "The crystal has an inversion, which with time reversal keeps every level twofold, so no band's spins are split.", "The remaining notes are on the crystal's structure and ground state.", "The gap of a halide in r²SCAN is typically 25 to 35% too narrow, by our tests."], "structure": {"cell": {"a": 8.814}, "sites": [["La", "4a", 0, 0, 0], ["In", "4b", 0.5, 0.5, 0.5], ["F", "24e", 0.2644, 0, 0]], "relaxed_in": "r²SCAN", "starting_structure": "a calculated one from the Alexandria database"}, "values": {"r²SCAN_gap_without_the_coupling_eV": 6.92, "r²SCAN_gap_with_the_coupling_eV": 6.85, "valence_top_at": "L", "conduction_bottom_at": "Γ", "valence_spin_splitting_meV": 0, "valence_spin_splitting_coefficient_α_eV_Å": 0, "conduction_spin_splitting_meV": 0, "conduction_spin_splitting_coefficient_α_eV_Å": 0}, "ground_state": {"method": "r²SCAN", "program": "dft", "energy_above_hull_meV_per_atom": 93, "magnetic_order": "none"}, "notes_on_the_results": {"notes": ["Without the coupling, neither edge is a threefold level that lies clear of the other bands, so no split-off energy is given."]}, "run_times": {"this_property": ["r²SCAN+SOC single point with band energies (8 atoms, 4×4×4 k-mesh, with a search for the band edges over many further k-points): 5 s on 16 vCPUs (AMD EPYC)."]}}